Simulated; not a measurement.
{"formula": "Ba2Sr2Bi2O", "space_group": "I4/mmm", "property": "orbital make-up of the electronic states", "method": {"name": "r²SCAN+rVV10, with Löwdin's projections of the states", "program": "our DFT code", "known_error": "In our tests on 61 crystals, our DFT code and VASP agreed within 0.05 eV on a centre and 1 point on a share nine times in ten, but another choice of orbitals often changes a share by 10 to 60% of itself, and typically moves a centre by 0.1 eV, or by 0.3 for an early metal's d and 0.7 for a metal's p."}, "notes": ["Our DFT code projects the states on free atoms' orbitals, made orthogonal by Löwdin's method, and our own script averages over energy, so counts and shares are approximate.", "A shell's centre is the mean energy of the middle 80% of its filled states, over all its element's atoms, and its marks are the means around their 10% and 90% points. Its count includes its share of the bonds, so a formally empty shell has one too.", "What a shell has below the lowest energy that is counted, as in the 2s bands of N, O and F, is left out, so its count can be short.", "Energies are from the valence-band top, and states are counted down to −12 eV, or −17 for Ba 5p and Bi 6s. A shell may have gaps between its marks, so its centre is a mean and needn't be a level. Weight in a distant band can pull a mark far out, and the centre too.", "The shares of the highest filled and the lowest empty state are means over any states that are degenerate with them. Those within 0.3 eV can differ, since a flatter band nearby can outweigh that state.", "The rest of the states lies in shells that aren't named, such as most elements' outer s, or in no orbital, as between the atoms. Most metals' empty p shells aren't projected on, so their neighbours' counts and shares take in part of that weight.", "The empty d shells of Ba and Sr are projected on for the shares, and not for the counts.", "The d shells of Ba and Sr are wide enough to take in part of the neighbours' states, so their weight in the filled states can be too high.", "These states are calculated without spin–orbit coupling, which would split Ba 5p and Bi 6p, and could mix or swap the make-up of the band edges.", "The remaining notes are on the crystal's structure and ground state.", "The ground state's two gaps alone don't show whether spin–orbit coupling has inverted the bands.", "Without spin–orbit coupling, the gap in r²SCAN+rVV10 of a compound of Pb, Bi or Po can be far wider than the real one, as it is in PbTe and Bi₂Te₃.", "With spin–orbit coupling a gap in r²SCAN+rVV10 is usually too narrow, unless the bands are inverted, so it needn't be nearer the real one than the gap without."], "structure": {"cell": {"a": 5.103, "c": 18.11}, "sites": [["Ba", "4e", 0, 0, 0.1662], ["Sr", "4c", 0, 0.5, 0], ["Bi", "4e", 0, 0, 0.3664], ["O", "2a", 0, 0, 0]], "relaxed_in": "r²SCAN+rVV10", "starting_structure": "a calculated one, made by putting other elements into a structure from the Materials Project or the Crystallography Open Database and relaxing it with the learned potential PET-OMat"}, "values": {"filled_shells": {"Ba 5p": {"electrons_per_atom": 6.0, "centre_eV": -13.6, "lower_mark_eV": -13.7, "upper_mark_eV": -13.5}, "Bi 6s": {"electrons_per_atom": 1.8, "centre_eV": -9.66, "lower_mark_eV": -9.8, "upper_mark_eV": -9.6}, "Bi 6p": {"electrons_per_atom": 4.9, "centre_eV": -1.14, "lower_mark_eV": -1.9, "upper_mark_eV": -0.6}, "O 2p": {"electrons_per_atom": 5.4, "centre_eV": -3.05, "lower_mark_eV": -3.6, "upper_mark_eV": -2.4}}, "shares_within_0.3_eV_of_the_valence_band_top_percent": {"Bi 6p": 82, "Ba 5d": 9, "O 2p": 2, "Sr 4d": 2, "the rest": 4}, "shares_within_0.3_eV_of_the_conduction_band_bottom_percent": {"Ba 5d": 76, "Sr 4d": 13, "Bi 6p": 6, "the rest": 5}, "shares_of_the_highest_filled_state_percent": {"Bi 6p": 95, "O 2p": 1, "the rest": 4}, "shares_of_the_lowest_empty_state_percent": {"Ba 5d": 80, "Sr 4d": 16, "the rest": 5}}, "ground_state": {"method": "r²SCAN+rVV10", "program": "our DFT code", "energy_above_hull_meV_per_atom": 0, "magnetic_order": "none"}, "notes_on_the_results": {"notes": ["The highest energy at which Ba 5p holds most of the states is −13.44 eV, and the next band begins 3.40 eV above that."]}, "run_times": {"this_property": ["Our DFT code, r²SCAN+rVV10 single point with density of states, 2 runs (7 atoms, 6×6×6 k-mesh, 11×11×11 k-mesh for the density of states): 13 to 17 s each on 16 vCPUs (AMD EPYC).", "Of these, the runs added for the analysis of the shells (methods run: r²SCAN+rVV10) used 3.5 vCPU-minutes.", "Of these, the runs added for the analysis of the band edges (methods run: r²SCAN+rVV10) used 4.5 vCPU-minutes.", "A calculation may also rest on runs that weren't added for it."]}}